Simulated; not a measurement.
{"formula": "LuBi", "space_group": "Fm-3m", "property": "plasma frequency and Fermi velocity", "method": {"name": "r²SCAN+rVV10", "program": "The DFT code and BoltzTraP2 26.3.1", "known_error": "In our tests on 28 metals, its plasma frequencies missed the measured ones by 13% in the median and were mostly too high, most of all in the magnets Fe and FeSn, at 1.7 and 2.6 times the measured."}, "notes": ["BoltzTraP2 interpolated the bands from 120 irreducible k-points. The sums over the Fermi surface are at 300 K, without spin–orbit coupling. The plasma frequency is Drude's, unscreened. All electrons are taken to have one mean free path λ, which isn't calculated. Correlations that make electrons heavier are left out."], "structure": {"cell": {"a": 6.168}, "sites": [["Lu", "4a", 0, 0, 0], ["Bi", "4b", 0.5, 0.5, 0.5]], "relaxed_in": "r²SCAN+rVV10", "starting_structure": "a calculated one from the Materials Project"}, "values": {"plasma_frequency_eV": 2.37, "rms_fermi_velocity_1e5_m_per_s": 7.45, "resistivity_times_mean_free_path_1e-16_ohm_m2": 66.9}, "ground_state": {"method": "r²SCAN+rVV10", "program": "dft", "energy_above_hull_meV_per_atom": 0, "magnetic_order": "none"}, "notes_on_the_results": {"notes": ["The remaining notes are on the crystal's structure and ground state.", "Spin–orbit coupling takes the ground state's density of states at the Fermi level from 0.11 to 0.14 per eV per atom."]}, "run_times": {"this_property": ["r²SCAN+rVV10 single point with band energies, 3 runs (2 atoms, 9×9×9 k-mesh): from 4 s (bands at 56 k-points) to 8 s (bands at 320 k-points) on 4 vCPUs (AMD EPYC), summing to 16 s.", "BoltzTraP2, band interpolation and Boltzmann transport, 2 runs (2 atoms, 4 bands): 6 s (56 irreducible k-points) and 7 s (120 irreducible k-points) on 4 vCPUs (AMD EPYC).", "Together these used 1.9 vCPU-minutes."]}}